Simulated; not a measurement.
{"formula": "TlGaI4", "space_group": "P2_1/c", "property": "lattice thermal conductivity", "of": {"temperature_K": 300}, "method": {"name": "the phonons' Boltzmann equation with three-phonon, four-phonon and isotope scattering, and wave-like tunnelling between branches, on forces from r²SCAN+rVV10", "program": "The DFT code, phono3py 4.13 and FourPhonon 1.3, with our own scripts for the force constants", "known_error": "In our tests near 300 K, some in PBEsol, crystals that were too anharmonic for this method or had imaginary modes came out at 0.3 to 4 times the measured value."}, "notes": ["The crystal is taken as perfectly ordered, and any mixing of its elements on one kind of site, as in a solid solution, would usually lower the conductivity, and greatly if their masses differ widely.", "An element's sites are numbered in the order in which the structure lists them.", "Wavevectors q are in the reciprocal axes of the conventional cell.", "The vibrations are calculated without spin–orbit coupling, which can shift them with such heavy atoms.", "The remaining notes are on the crystal's structure and ground state.", "Without spin–orbit coupling, the gap in r²SCAN+rVV10 of a halide of Tl or Pb is typically about 10% too narrow.", "With spin–orbit coupling a gap in r²SCAN+rVV10 is usually too narrow, so it needn't be nearer the real one than the gap without."], "caution": "Some of these results are doubtful; see the notes after them.", "structure": {"cell": {"a": 7.943, "b": 7.779, "c": 15.937, "beta": 96.55}, "sites": [["Tl", "4e", 0.2416, 0.009, 0.1402], ["Ga", "4e", 0.2575, 0.14, 0.8608], ["I", "4e", 0.0786, 0.2311, 0.4696], ["I", "4e", 0.073, 0.1023, 0.7189], ["I", "4e", 0.3621, 0.657, 0.4131], ["I", "4e", 0.4953, 0.1462, 0.3389]], "relaxed_in": "r²SCAN+rVV10", "starting_structure": "a calculated one from the Materials Project"}, "values": {"conductivity_W_per_m_K": null}, "ground_state": {"method": "r²SCAN+rVV10", "program": "dft", "energy_above_hull_meV_per_atom": 0, "magnetic_order": "none"}, "notes_on_the_results": {"notes": ["The conductivity isn't settled, since at 300 K the calculated widths of its phonons are on average 9.9% of their frequencies, and we trust this perturbation theory only up to 8%. The fitted force constants give no imaginary phonon.", "The solution itself came to 0.15 W/(m K), as a mean over directions. That and the figures below may be far off, and count as no values. In our tests, crystals that were too anharmonic mostly came out at 0.4 to 0.9 times their measured conductivities, but CuI at 4 times. The force constants were fitted to the forces in 70 randomly displaced supercells, with Born charges found by perturbation theory with r²SCAN.", "By direction, the solution came to 0.15 W/(m K) along a, 0.13 along b and 0.17 along c, and its principal values are 0.13, 0.14 and 0.18. The lowest lies along b.", "The heat capacity is 0.99 MJ/(m³ K). In displacements as large as classical thermal motion's, the cubic forces are 23% of the harmonic ones. The strongest bonds set that figure, which says little of a loosely held atom. Over all the modes, most of which carry little heat, the phonons' widths are on average 9.9% of their frequencies. Four-phonon collisions make 25% of the scattering of those that carry the heat.", "Half of the heat is carried by phonons below 12 cm⁻¹, and nine tenths below 42, in a spectrum that reaches 231 and whose widest gap runs from 142 to 213. Half is carried by free paths of over 4.7 nm, in modes that hold 0.59% of the heat capacity. Half is carried by phonons that are faster than 0.83 km/s, and half by those that live longer than 4.7 ps. These medians follow whichever modes still carry the heat, so more scattering can raise them.", "By frequency, in steps of 10 cm⁻¹ from zero, the shares of the heat are 38, 36, 11, 5, 3, 1, 1 and 1%, with 4% above 80. By branch, counted from the lowest at each wavevector, the first 6 carry 20, 24, 15, 4, 11 and 2%, and the other 66 together 24%.", "These are the 8 modes with the largest shares of the heat on this mesh of 189 wavevectors, each with its number of equivalent wavevectors, its frequency, speed and lifetime, and their joint share: branch 3 at q = (1/7, 0, 0), ×2, 11 cm⁻¹, 1.8 km/s, 12 ps, 5.3%; branch 3 at q = (0, 1/9, 0), ×2, 8 cm⁻¹, 1.6 km/s, 17 ps, 4.0%; branch 2 at q = (0, 1/9, 0), ×2, 5 cm⁻¹, 1.1 km/s, 32 ps, 3.4%; branch 5 at q = (0, 1/9, 1/3), ×4, 15 cm⁻¹, 1.5 km/s, 5.3 ps, 3.0%; branch 2 at q = (0, 0, 1/3), ×2, 6 cm⁻¹, 1.1 km/s, 14 ps, 3.0%; branch 2 at q = (0, 1/9, 1/3), ×4, 8 cm⁻¹, 0.98 km/s, 11 ps, 2.7%; branch 2 at q = (1/7, 0, 0), ×2, 6 cm⁻¹, 1.2 km/s, 15 ps, 2.7%; branch 1 at q = (0, 1/9, 1/3), ×4, 8 cm⁻¹, 1.0 km/s, 9.6 ps, 2.4%. The modes nearest Γ also stand for the longer waves that the mesh misses, so their shares, and those of the lowest frequencies, depend on the mesh. The four-phonon rates are sampled at random, so the lifetime and share of a mode that is scattered mostly that way can be far off.", "It would be 16% higher without four-phonon scattering, the same with one isotope of each element, and the same by relaxation times. Tunnelling between modes gives 57% of it, or 0.09 W/(m K), which is left out of the shares of the heat above. Our own correction for the longest sound waves, which phono3py's mesh samples poorly, gives 8% of the conductivity. In grains of 100 nm, whose walls scatter every phonon, it is 0.14 W/(m K), or 93% as much. That includes 0.09 W/(m K) of tunnelling, which was calculated again with the walls' scattering added to the modes' widths. Of the heat in those grains, tunnelling aside, half is carried below 13 cm⁻¹ and nine tenths below 44, and the lowest three branches carry 56%. With tunnelling, the conductivity within such a grain is 0.15 W/(m K) along a, 0.13 along b and 0.16 along c. Tunnelling isn't calculated again for the mean values without four-phonon scattering and with one isotope of each element, but is held at 0.09 W/(m K).", "By the fitted force constants, the lowest optical mode at Γ is 15 cm⁻¹, with 70% of its kinetic energy on I (30% on I3 and 18% on I4) and 25% on Tl; and the lowest mode of the waves that double the cell, at q = (0, 0, 1/2), is 9 cm⁻¹, with 65% of its kinetic energy on I (19% on I4 and 16% on I1) and 26% on Tl. Under 40 cm⁻¹ the fit can be off by tens of cm⁻¹, and can hide a weak instability. A mode can be low because its atoms are heavy, so these shares needn't show which atom is held most loosely.", "At 300 K its phonons are strongly damped. Heat then also shifts their frequencies, which is left out, and can change the value by a third or more.", "A separate calculation of its harmonic spectrum, by frozen waves, found no imaginary mode at its own wavevectors.", "The remaining notes are on the crystal's structure and ground state.", "Learned potentials relaxed some other structures of this formula and put them higher, and DFT didn't calculate them, so one may still be lower.", "The ground state's band edges weren't searched for again with spin–orbit coupling, so its gap with that may be too wide."]}, "run_times": {"this_property": ["Drawing of randomly displaced supercells: 1 s on 4 vCPUs (AMD EPYC).", "r²SCAN+rVV10 single point, 74 runs: from 14 s (96 atoms, 2 k-points) to 81 s (120 atoms, 3 k-points) on 16 vCPUs, summing to 45 min.", "r²SCAN DFPT permittivity and Born charges with their ground state (24 atoms, 18 k-points, further k-points of its own for the field's response): 13 min on 4 vCPUs (Intel Xeon Platinum 8124M).", "phono3py and FourPhonon, phonon Boltzmann transport with three-phonon scattering and randomly sampled four-phonon processes, after a fit of force constants to given forces (24 atoms, 189 three-phonon q-points): 4.7 min on 16 vCPUs (Intel Xeon).", "Together these used 14 vCPU-hours."]}}